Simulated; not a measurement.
{"formula": "Ba4Pd2Au", "space_group": "I-42d", "property": "Bader charges", "method": {"name": "r²SCAN, with Bader's analysis of the density", "program": "our DFT code", "known_error": "In our tests on over 100 crystals, our DFT code's and VASP's mean charges of an element differed by 0.01 e in the median, and by about 0.3 e at most, in perchlorates, where our DFT code's match a calculation with all the electrons."}, "notes": ["A Bader charge is not an oxidation state: in a salt it's usually smaller, and in an alloy it also counts how the atoms share the space.", "Our own script averages the atoms' charges, and gives any maximum of the density on a bond between two like atoms of a non-metal or metalloid to those atoms.", "Electrons between the atoms, as in an electride, count as an atom's unless the density has a maximum there.", "The values leave out spin–orbit coupling."], "values": {"mean_charges_e": {"Ba": 1.12, "Pd": -1.55, "Au": -1.38}, "mean_basin_volumes_Å3": {"Ba": 30.3, "Pd": 39.9, "Au": 41.4}}, "structure": {"cell": {"a": 9.938, "c": 9.821}, "sites": [["Ba", "16e", 0.0645, 0.184, 0.3172], ["Pd", "8d", 0.3706, 0.25, 0.125], ["Au", "4a", 0, 0, 0]], "relaxed_in": "r²SCAN", "starting_structure": "a calculated one from the Alexandria database"}, "ground_state": {"method": "r²SCAN", "program": "our DFT code", "energy_above_hull_meV_per_atom": 13, "magnetic_order": "none"}, "run_times": {"this_property": ["Our DFT code, r²SCAN single point with Bader charges (14 atoms, 192 k-points): 65 s on 4 vCPUs (AMD EPYC)."]}}